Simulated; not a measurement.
{"formula": "LaTiSiO5", "space_group": "C2/c", "property": "infrared spectrum", "method": {"name": "r²SCAN+U (U = 1.4 eV on Ti), from the harmonic vibrations at Γ and the Born charges, with those charges from Berry phases, and with the electronic permittivity in HSE06", "program": "dft", "known_error": "In our tests of r²SCAN on 200 measured infrared and Raman lines of 41 crystals, half of the frequencies were within 1.6% and nine in ten within 7%, soft ones worst, but no intensity was compared with a measurement; none of those tests was on a magnet."}, "notes": ["In our tests HSE06's electronic permittivity was 5% below the measured one in MnO, and 7 to 25% below PBEsol+U's in four oxides.", "By symmetry, the optical modes are 9Ag + 12Bg, seen in Raman spectra alone; and 11Au + 13Bu, seen in infrared spectra alone.", "Only a few kinds of bond are examined in naming a mode's motion, so it may also stretch others.", "The lines are at their harmonic, transverse frequencies. Stability away from Γ wasn't calculated. Intensities are areas, averaged over directions and for a mole of the formula as it's written. A relative one has the largest as 100, and is null where symmetry forbids the line. Brackets give the direction of the field that is absorbed. Only the main shares of the kinetic energy are given.", "The remaining notes are on the crystal's structure and ground state.", "r²SCAN+U can choose the wrong magnetic order, or give one to a crystal that really has none.", "A U can give moments to a compound with one d electron that really has none, as it does the metal SrVO₃, and VO₂, whose ions really pair."], "structure": {"cell": {"a": 6.694, "b": 9.146, "c": 6.986, "beta": 111.29}, "sites": [["La", "4e", 0, 0.337, 0.25], ["Ti", "4a", 0, 0, 0], ["Si", "4e", 0, 0.6827, 0.25], ["O", "4e", 0, 0.0803, 0.25], ["O", "8f", 0.1101, 0.2145, 0.6234], ["O", "8f", 0.1692, 0.4257, 0.919]], "relaxed_in": "r²SCAN+U (U = 1.4 eV on Ti)", "starting_structure": "a calculated one from the Open Quantum Materials Database"}, "values": {"infrared_active_lines": 24, "strongest_line_cm-1": 574, "its_intensity_km_per_mol": 1556, "total_intensity_km_per_mol": 7746, "highest_polar_longitudinal_frequency_cm-1": 982, "lines": [{"frequency_cm-1": 46, "symmetry": "Bg", "relative_intensity": null, "raman_active": true, "kinetic_energy": "La 90%"}, {"frequency_cm-1": 73, "symmetry": "Bu (⊥ b)", "relative_intensity": 10, "raman_active": false, "kinetic_energy": "La 47%, O 27%, Ti 22%"}, {"frequency_cm-1": 121, "symmetry": "Bg", "relative_intensity": null, "raman_active": true, "kinetic_energy": "O 53%, La 35%"}, {"frequency_cm-1": 132, "symmetry": "Ag", "relative_intensity": null, "raman_active": true, "kinetic_energy": "La 78%, O 15%"}, {"frequency_cm-1": 152, "symmetry": "Bu (⊥ b)", "relative_intensity": 12, "raman_active": false, "kinetic_energy": "La 42%, O 37%, Ti 16%"}, {"frequency_cm-1": 153, "symmetry": "Bg", "relative_intensity": null, "raman_active": true, "kinetic_energy": "La 57%, O 35%"}, {"frequency_cm-1": 159, "symmetry": "Au (∥ b)", "relative_intensity": 3, "raman_active": false, "kinetic_energy": "Ti 43%, O 37%, La 16%"}, {"frequency_cm-1": 201, "symmetry": "Bu (⊥ b)", "relative_intensity": 8, "raman_active": false, "kinetic_energy": "O 65%, Ti 31%"}, {"frequency_cm-1": 211, "symmetry": "Bg", "relative_intensity": null, "raman_active": true, "kinetic_energy": "O 92%", "motion": "turns SiO₄ groups"}, {"frequency_cm-1": 215, "symmetry": "Au (∥ b)", "relative_intensity": 9, "raman_active": false, "kinetic_energy": "O 50%, La 30%, Ti 16%"}, {"frequency_cm-1": 229, "symmetry": "Bu (⊥ b)", "relative_intensity": 19, "raman_active": false, "kinetic_energy": "Ti 45%, O 42%"}, {"frequency_cm-1": 242, "symmetry": "Ag", "relative_intensity": null, "raman_active": true, "kinetic_energy": "O 66%, La 21%", "motion": "shifts SiO₄ groups"}, {"frequency_cm-1": 254, "symmetry": "Bu (⊥ b)", "relative_intensity": 8, "raman_active": false, "kinetic_energy": "O 63%, Ti 25%"}, {"frequency_cm-1": 254, "symmetry": "Au (∥ b)", "relative_intensity": 7, "raman_active": false, "kinetic_energy": "Ti 60%, O 37%", "motion": "stretches Ti–O"}, {"frequency_cm-1": 262, "symmetry": "Bg", "relative_intensity": null, "raman_active": true, "kinetic_energy": "O 65%, Si 28%", "motion": "shifts SiO₄ groups"}, {"frequency_cm-1": 264, "symmetry": "Bu (⊥ b)", "relative_intensity": 19, "raman_active": false, "kinetic_energy": "O 54%, Ti 32%", "motion": "stretches Ti–O"}, {"frequency_cm-1": 273, "symmetry": "Bu (⊥ b)", "relative_intensity": 5, "raman_active": false, "kinetic_energy": "Ti 50%, O 48%", "motion": "stretches Ti–O"}, {"frequency_cm-1": 290, "symmetry": "Bg", "relative_intensity": null, "raman_active": true, "kinetic_energy": "O 76%, Si 23%", "motion": "shifts SiO₄ groups"}, {"frequency_cm-1": 301, "symmetry": "Ag", "relative_intensity": null, "raman_active": true, "kinetic_energy": "O 89%", "motion": "turns SiO₄ groups"}, {"frequency_cm-1": 306, "symmetry": "Au (∥ b)", "relative_intensity": 48, "raman_active": false, "kinetic_energy": "Ti 62%, O 35%", "motion": "stretches Ti–O"}, {"frequency_cm-1": 307, "symmetry": "Bu (⊥ b)", "relative_intensity": 11, "raman_active": false, "kinetic_energy": "O 66%, Ti 28%"}, {"frequency_cm-1": 307, "symmetry": "Bg", "relative_intensity": null, "raman_active": true, "kinetic_energy": "O 99%", "motion": "turns SiO₄ groups"}, {"frequency_cm-1": 344, "symmetry": "Au (∥ b)", "relative_intensity": 6, "raman_active": false, "kinetic_energy": "O 77%, Ti 16%"}, {"frequency_cm-1": 372, "symmetry": "Ag", "relative_intensity": null, "raman_active": true, "kinetic_energy": "O 99%", "motion": "bends SiO₄ groups"}, {"frequency_cm-1": 407, "symmetry": "Ag", "relative_intensity": null, "raman_active": true, "kinetic_energy": "O 100%", "motion": "bends SiO₄ groups"}, {"frequency_cm-1": 410, "symmetry": "Au (∥ b)", "relative_intensity": 1, "raman_active": false, "kinetic_energy": "O 76%, Ti 21%", "motion": "bends SiO₄ groups"}, {"frequency_cm-1": 421, "symmetry": "Au (∥ b)", "relative_intensity": 6, "raman_active": false, "kinetic_energy": "O 95%", "motion": "bends SiO₄ groups"}, {"frequency_cm-1": 455, "symmetry": "Ag", "relative_intensity": null, "raman_active": true, "kinetic_energy": "O 92%"}, {"frequency_cm-1": 478, "symmetry": "Bu (⊥ b)", "relative_intensity": 25, "raman_active": false, "kinetic_energy": "O 76%, Si 22%", "motion": "bends SiO₄ groups"}, {"frequency_cm-1": 505, "symmetry": "Au (∥ b)", "relative_intensity": 13, "raman_active": false, "kinetic_energy": "O 60%, Si 27%", "motion": "bends SiO₄ groups"}, {"frequency_cm-1": 509, "symmetry": "Bg", "relative_intensity": null, "raman_active": true, "kinetic_energy": "O 81%, Si 19%", "motion": "bends SiO₄ groups"}, {"frequency_cm-1": 523, "symmetry": "Bu (⊥ b)", "relative_intensity": 13, "raman_active": false, "kinetic_energy": "O 66%, Si 29%", "motion": "bends SiO₄ groups"}, {"frequency_cm-1": 534, "symmetry": "Bg", "relative_intensity": null, "raman_active": true, "kinetic_energy": "O 77%, Si 22%", "motion": "bends SiO₄ groups"}, {"frequency_cm-1": 552, "symmetry": "Ag", "relative_intensity": null, "raman_active": true, "kinetic_energy": "O 82%, Si 17%", "motion": "bends SiO₄ groups"}, {"frequency_cm-1": 569, "symmetry": "Au (∥ b)", "relative_intensity": 13, "raman_active": false, "kinetic_energy": "O 51%, Ti 48%", "motion": "stretches Ti–O"}, {"frequency_cm-1": 574, "symmetry": "Bu (⊥ b)", "relative_intensity": 100, "raman_active": false, "kinetic_energy": "O 86%", "motion": "stretches Ti–O"}, {"frequency_cm-1": 756, "symmetry": "Bg", "relative_intensity": null, "raman_active": true, "kinetic_energy": "O 92%", "motion": "stretches Ti–O"}, {"frequency_cm-1": 842, "symmetry": "Au (∥ b)", "relative_intensity": 1, "raman_active": false, "kinetic_energy": "O 99%", "motion": "stretches Si–O symmetrically"}, {"frequency_cm-1": 847, "symmetry": "Ag", "relative_intensity": null, "raman_active": true, "kinetic_energy": "O 100%", "motion": "stretches Si–O symmetrically"}, {"frequency_cm-1": 850, "symmetry": "Bu (⊥ b)", "relative_intensity": 57, "raman_active": false, "kinetic_energy": "O 58%, Si 42%", "motion": "stretches Si–O antisymmetrically"}, {"frequency_cm-1": 866, "symmetry": "Bg", "relative_intensity": null, "raman_active": true, "kinetic_energy": "O 58%, Si 42%", "motion": "stretches Si–O antisymmetrically"}, {"frequency_cm-1": 887, "symmetry": "Au (∥ b)", "relative_intensity": 60, "raman_active": false, "kinetic_energy": "O 55%, Si 45%", "motion": "stretches Si–O antisymmetrically"}, {"frequency_cm-1": 887, "symmetry": "Bu (⊥ b)", "relative_intensity": 45, "raman_active": false, "kinetic_energy": "O 57%, Si 42%", "motion": "stretches Si–O antisymmetrically"}, {"frequency_cm-1": 895, "symmetry": "Ag", "relative_intensity": null, "raman_active": true, "kinetic_energy": "O 57%, Si 43%", "motion": "stretches Si–O antisymmetrically"}, {"frequency_cm-1": 943, "symmetry": "Bg", "relative_intensity": null, "raman_active": true, "kinetic_energy": "O 63%, Si 37%", "motion": "stretches Si–O antisymmetrically"}]}, "ground_state": {"method": "r²SCAN+U", "program": "dft", "energy_above_hull_meV_per_atom": 0, "magnetic_order": "antiferromagnetic"}, "notes_on_the_results": {"notes": ["The Born charges, as means over directions and each element's atoms, are 4.22 for La, 3.85 for Ti, 3.26 for Si and −2.27 for O. A line's dipole needn't follow from the mean Born charges, since their principal values run from 2.73 to 5.76 for Ti and from −4.49 to −1.21 for O."]}, "run_times": {"this_property": ["r²SCAN+U finite-difference Γ-point phonons with their ground state (32 atoms, 40 k-points, spin-polarised): 19 min on 16 vCPUs (Intel Xeon).", "r²SCAN+U single point with Berry-phase polarisation, 25 runs (32 atoms, 100 k-points, spin-polarised): 40 s to 2.9 min each on 16 vCPUs, summing to 45 min.", "HSE06 single point (32 atoms, 12 k-points, spin-polarised): 6.1 min on 16 vCPUs (Intel Xeon).", "HSE06 DFPT permittivity and Born charges with their ground state (32 atoms, 12 k-points, further k-points of its own for the field's response, spin-polarised): 5.9 min on 32 vCPUs (Intel Xeon).", "Together these used 22 vCPU-hours."]}}